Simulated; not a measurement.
{"material": "amorphous Ta₆₀Ba₄₀ oxide", "nominal_atomic_percent": {"Ba": 13.79, "O": 65.52, "Ta": 20.69}, "how_its_cells_were_made": "The learned potential PET-MAD-S 1.6 cooled 6 melts of about 97 atoms (starting temperature 4300 to 4500 K) at 94 to 99 K/ps, with its pressure corrected to DFT's, to 45% of their starting temperature, and then to 300 K in a few ps. VASP, in r²SCAN+rVV10 without spin, then relaxed each glass's atoms and volume at 0 K. Springs kept the hot anions from pairing. So fast a quench leaves more disorder than a real glass has, and the composition may really crystallise or unmix.", "cell": "Number 3 of 6. One cell's values scatter about the glass's.", "atoms_in_the_cell": {"Ba": 13, "O": 63, "Ta": 20}, "structure": {"method": "A learned potential's quench, last relaxed in r²SCAN+rVV10 by our DFT code.", "cubic_cell_side_angstrom": 11.495, "positions_angstrom": {"Ba": [[6.5, 1.22, 5.79], [10.77, 1.08, 4.4], [9.41, 10.87, 1.2], [1.16, 4.99, 5.38], [9.36, 7.9, 5.8], [2.26, 4.19, 9.87], [10.68, 2.79, 7.57], [2.21, 8.27, 7.29], [2.21, 8.43, 11.48], [6.62, 8.86, 8.46], [6.37, 2.24, 10.02], [5.3, 5.01, 5.64], [11.09, 6.01, 1.64]], "O": [[9.11, 1.13, 6.43], [1.51, 2.03, 8.6], [6.82, 11.02, 0.94], [1.09, 2.26, 5.83], [1.06, 5.95, 7.87], [0.67, 7.91, 5.11], [4.81, 10.36, 4.64], [4.43, 9.79, 7.47], [1.68, 0.99, 11.09], [3.19, 3.73, 6.77], [8.35, 10.0, 6.68], [8.95, 6.98, 9.35], [9.26, 8.14, 0.09], [0.74, 8.44, 2.11], [4.84, 8.9, 0.45], [10.93, 11.43, 8.15], [9.33, 5.02, 0.05], [3.92, 7.37, 5.26], [1.66, 5.14, 2.99], [3.85, 6.98, 2.18], [10.45, 9.92, 3.88], [11.46, 7.19, 10.45], [4.37, 4.19, 2.94], [8.88, 9.98, 9.41], [6.61, 8.14, 5.77], [3.81, 6.96, 9.25], [10.89, 8.19, 8.19], [10.28, 3.73, 5.22], [10.82, 1.61, 10.11], [7.28, 3.54, 4.0], [1.97, 5.87, 0.38], [5.11, 1.32, 3.31], [8.39, 1.09, 3.07], [7.31, 6.48, 1.39], [6.43, 7.4, 10.72], [0.15, 3.3, 0.63], [1.88, 10.61, 4.13], [8.84, 3.41, 9.32], [0.07, 0.81, 1.92], [6.3, 3.0, 1.37], [2.08, 11.44, 7.6], [9.76, 5.31, 7.62], [4.33, 1.32, 8.01], [2.98, 3.38, 0.93], [4.56, 1.25, 0.45], [3.87, 10.68, 2.07], [8.78, 2.26, 0.5], [5.04, 10.85, 10.07], [7.29, 0.45, 8.37], [2.34, 10.39, 9.69], [7.93, 5.41, 5.97], [5.98, 8.09, 2.97], [9.71, 6.23, 3.92], [2.65, 1.56, 2.64], [11.18, 4.49, 9.75], [7.2, 5.08, 10.05], [11.39, 10.16, 10.52], [4.71, 4.18, 9.46], [3.57, 1.12, 5.4], [6.31, 6.16, 8.03], [6.94, 3.48, 7.44], [4.79, 5.74, 0.26], [9.42, 3.84, 2.64]], "Ta": [[10.24, 8.78, 9.95], [8.91, 11.31, 7.78], [5.09, 10.88, 0.55], [8.19, 6.48, 11.16], [8.91, 4.66, 4.47], [3.03, 5.28, 1.78], [7.85, 4.9, 8.1], [10.02, 3.17, 10.82], [3.83, 11.09, 8.58], [0.88, 0.27, 9.33], [2.61, 1.97, 6.85], [5.54, 7.31, 1.2], [1.32, 1.89, 1.15], [5.26, 8.5, 4.66], [4.54, 2.54, 1.98], [7.98, 2.68, 2.31], [5.24, 5.9, 9.75], [11.0, 6.18, 8.84], [3.54, 0.08, 3.75], [0.63, 9.18, 3.77]]}}, "density": {"method": "The volume that VASP's r²SCAN+rVV10 gave after the learned potential's quench.", "known_error": "It was 4% from the measured density (root mean square) in 45 oxide glasses and dense films.", "g_per_cm3": 7.01}, "thermal_conductivity": {"method": "Calculated by the harmonic theory of Allen and Feldman, in r²SCAN+rVV10 without spin, by our plane-wave PAW DFT code. That relaxed the cell's atoms again at its volume, to 0.003 eV/Å, and found its force constants by perturbation theory, at 500 eV and Γ. They were interpolated to 4×4×4 wavevectors, with the long-ranged forces of the Born charges. A mode's diffusivity sums its couplings to the others by the heat flux, and we gave that sum's delta function a Gaussian's standard deviation of 0.97 meV, which is four spacings of the lower half of the modes. The modes have Bose–Einstein statistics, and the structure is frozen at every temperature. Anharmonicity, the long free paths of sound waves, any electrons' heat and a film's interfaces are left out.", "known_error": "It usually reads low, and it failed its check on films. For about 55 bulk oxide glasses at room temperature, it gave a median 0.8 of the measured value, and 0.65 to 1.1 for eight in ten. About a quarter of those were measured as diffusivities, which we multiplied by our own heat capacities. For 19 oxide and nitride films the median was 0.8 too, but that range was 0.5 to 1.6, and it predicted the changes between one laboratory's films no better than assuming none. In–Zn and In–Ga–Zn oxides read 0.45 to 0.75, and no oxide of Hf or Zr could be checked. Other temperatures are nearly unchecked, and the cold values can be much lower still, as Si₃N₄'s was at 100 K.", "cautions": ["Some of these results are doubtful; see the notes after them."], "at_300_k_w_per_m_k": 0.515, "along_x_y_and_z_at_300_k_w_per_m_k": [0.535, 0.505, 0.506], "by_temperature_w_per_m_k": {"100 K": 0.309, "150 K": 0.387, "200 K": 0.444, "250 K": 0.485, "300 K": 0.515, "400 K": 0.555, "500 K": 0.577, "600 K": 0.591}, "notes_on_the_results": {"cautions": ["In this cell, some interpolated modes away from Γ are imaginary, and are left out."]}}, "dielectric_response": {"method": "Perturbation theory in r²SCAN+rVV10 by our DFT code, on a shifted 2×2×2 mesh, with the ions' part from the harmonic modes at Γ. One soft mode can dominate that part in a cell.", "known_error": "These weren't themselves checked against measurements. In 356 oxide cells both constants were a median 2% above those of a method in VASP, whose static constant erred by about 25% against measured oxides. That one was 1.6 to 1.8 times too high for five of nine films with much La or Zr, and only 0.4 to 0.6 of the four highest measured constants, those of Nb₂O₅, SrTa₂O₆, LaLuO₃ and a bismuth borate.", "electronic_dielectric_constant": 3.75, "static_dielectric_constant": 18.2, "mean_born_charges_e": {"Ba": 2.86, "O": -2.27, "Ta": 5.29}}, "run_times": ["r²SCAN+rVV10 relaxation, perturbation theory with a field and Allen–Feldman sums in our DFT code (96 atoms): 656 s on 16 vCPUs (AMD EPYC)."]}